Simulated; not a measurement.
{"formula": "Y6ScSe8", "space_group": "Fm-3m", "property": "Bader charges", "method": {"name": "r²SCAN+rVV10, with Bader's analysis of the density", "program": "our DFT code", "known_error": "In our tests on over 100 crystals, our DFT code's and VASP's mean charges of an element differed by 0.01 e in the median, and by about 0.3 e at most, in perchlorates, where our DFT code's match a calculation with all the electrons."}, "notes": ["Sites are numbered by element in the order of the structure's list, and are given only where an element's atoms differ by 0.05 e or more.", "A Bader charge is not an oxidation state: in a salt it's usually smaller, and in an alloy it also counts how the atoms share the space.", "Our own script averages the atoms' charges, and gives any maximum of the density on a bond between two like atoms of a non-metal or metalloid to those atoms.", "Electrons between the atoms, as in an electride, count as an atom's unless the density has a maximum there."], "structure": {"cell": {"a": 11.394}, "sites": [["Y", "24d", 0, 0.25, 0.25], ["Sc", "4a", 0, 0, 0], ["Se", "8c", 0.25, 0.25, 0.25], ["Se", "24e", 0.2451, 0, 0]], "relaxed_in": "r²SCAN+rVV10", "starting_structure": "a calculated one from the Alexandria database"}, "values": {"mean_charges_e": {"Y": 1.76, "Sc": 1.67, "Se": -1.53}, "charges_of_unlike_sites_e": {"Se1": -1.66, "Se2": -1.49}, "mean_basin_volumes_Å3": {"Y": 15.7, "Sc": 11.7, "Se": 32.9}}, "ground_state": {"method": "r²SCAN+rVV10", "program": "our DFT code", "energy_above_hull_meV_per_atom": 7, "magnetic_order": "none"}, "run_times": {"this_property": ["Our DFT code, r²SCAN+rVV10 single point with Bader charges (15 atoms, 6×6×6 k-mesh): 32 s on 4 vCPUs (AMD EPYC)."]}}